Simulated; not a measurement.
{"formula": "C4H5AgN2", "space_group": "P2_1/c", "property": "point defect", "of": {"defect": "N vacancy", "site_is_one_of": [["N", "4e", 0.1581, 0.5724, 0.685], ["N", "4e", 0.3353, 0.746, 0.3643]]}, "method": {"name": "r²SCAN+rVV10 supercell at one k-point, searched from several starting structures in PBEsol, corrected for its size, and set against HSE06's band edges", "program": "VASP 6.6.1, with our DFT code for the band edges and the permittivity, and pydefect 0.10.1 for the correction", "known_error": "Seven anion vacancies' levels were 0.6 eV from measured ones on average; formation energies were 0.5 eV off for Schottky and Frenkel pairs, nearly all in halides, and a like calculation of neutral oxygen vacancies was 0.8 eV off."}, "notes": ["Charges from +3 to −1 were calculated, in a supercell of 96 atoms whose images lie 9.4 Å apart. There, at one mean-value k-point, away from Γ, VASP relaxed 18 defect structures with PBEsol, and then, with r²SCAN+rVV10, the best at each charge that the defect held. A relaxation stops, often at its first step in the second functional, once it is predicted to gain under 4 meV more in the first or 8 meV in the second, and that gain is counted. One that runs out of steps may have up to 50 meV left. The size correction (after Kumagai and Oba) uses a static permittivity taken as 3.3 to 3.9 by axis. In our DFT code's perturbation theory with r²SCAN a polar vibration is too near zero in frequency to fix the permittivity, and that vibration is taken as real and very soft.", "Only the nearest neighbours are listed, so longer bonds may be left out.", "The remaining notes are on the crystal's structure and ground state.", "The gap in r²SCAN+rVV10 is typically 20 to 30% too narrow, by our tests."], "caution": "Some of these results are doubtful; see the notes after them.", "structure": {"cell": {"a": 7.372, "b": 5.81, "c": 12.807, "beta": 121.6}, "sites": [["Ag", "2a", 0, 0, 0], ["Ag", "2b", 0.5, 0, 0], ["C", "4e", 0.1565, 0.0655, 0.2717], ["C", "4e", 0.2646, 0.5464, 0.8818], ["C", "4e", 0.2666, 0.7368, 0.2443], ["C", "4e", 0.308, 0.5442, 0.1842], ["N", "4e", 0.1581, 0.5724, 0.685], ["N", "4e", 0.3353, 0.746, 0.3643], ["H", "4e", 0.0805, 0.2317, 0.2492], ["H", "4e", 0.1595, 0.4795, 0.1054], ["H", "4e", 0.2975, 0.4918, 0.9704], ["H", "4e", 0.3848, 0.0973, 0.7482], ["H", "4e", 0.4125, 0.598, 0.1517]], "relaxed_in": "r²SCAN+rVV10", "starting_structure": "a measured one from the Crystallography Open Database"}, "values": {"stable_charges": null, "transition_levels": null, "formation_energy_with_fermi_level_at_valence_band_top_eV": null, "formation_energy_with_fermi_level_in_mid_gap_eV": null}, "ground_state": {"method": "r²SCAN+rVV10", "program": "our DFT code", "energy_above_hull_meV_per_atom": 194, "magnetic_order": "none"}, "notes_on_the_results": {"notes": ["The band edges are HSE06's, by our DFT code, 4.6 eV apart. Aligned by the mean electrostatic potential, HSE06's valence-band top lies 0.44 eV below r²SCAN+rVV10's, and its conduction-band bottom 0.42 eV above r²SCAN+rVV10's, whose gap is 3.71 eV with the supercell's settings. Unless it is said below, a deep level stays put while those edges move, so its depth changes by that edge's shift.", "The defect's levels aren't settled, since at a charge of +3 the whole cell rearranged. Started from the same rearrangement, the perfect supercell gains nothing that matters in PBEsol, so the rearrangement is the defect's own, and reaches too far for this cell.", "The study goes on without counting those runs of the defect, so none of the numbers below is settled. That leaves no calculated state at a charge of +3, though one there may be stable. It may lie far lower, so any formation energy below may be far too high, and any charge beyond those that were calculated is a guess. As the Fermi level rises through the gap, the defect's charge goes from +1 to 0, then −1. (+1/0) lies 0.05 eV above the valence-band top and 4.53 eV below the conduction-band bottom. (0/−1) lies 3.54 eV above the valence-band top and 1.04 eV below the conduction-band bottom.", "At a charge of +1, one H atom nearby moves 2.5 Å, into the empty site, and then has 1 C at 1.10 Å, while one other H atom moves 1.3 Å towards the site. At a charge of 0, with one unpaired electron and 72% of the atoms' spin on two C, one H atom nearby moves 2.5 Å, into the empty site, and then has 1 C at 1.10 Å. At a charge of −1, one H atom nearby moves 2.2 Å, into the empty site, and then has 1 C at 1.10 Å.", "Formation energy, not settled: 3.64 eV with the Fermi level in mid-gap (3.59 eV at the valence-band top and 2.60 eV at the conduction-band bottom), with a chemical potential, counted from the element at 0 K, of −0.13 eV for N, in equilibrium with elemental C, solid NH₃ from the Materials Project and solid C₃H₆N₆. By these energies the crystal can't form from H₂ and N₂ at 1000 K and 1 bar (−0.71 eV for H and −1.03 eV for N), so, of the growths that its competing phases allow, the one that needs the least of those gases is taken, whether or not it is the best. These energies put the crystal 194 meV per atom above its competing phases of other formulas, so it is taken as level with them, which narrows the chemical potentials' range or fixes them.", "At a charge of −1 the defect can capture a hole from the valence-band top, which frees 3.54 eV. Its luminescence isn't settled, since its levels aren't, so these numbers are only for information. The atoms then move, by 2.7 amu^½ Å in mass-weighted distance, and give 0.67 eV to phonons, so the emission peaks at 2.87 eV. Of that relaxation, 0.06 eV is the correction for the cell's size, mostly for the ions' polarisation beyond it. The motion and its forces are only those within the cell. By the forces that set off that motion, the phonons' mean energy is 99 meV, and so the Huang–Rhys factor is 6.8. That makes the band 0.61 eV wide at half its height in the cold, and 0.62 eV at 300 K. The two states' parabolas cross 3.1 eV up, which is the classical barrier to capture without light. Any error in HSE06's gap passes into these energies.", "At a charge of +3 at least one starting structure didn't settle, or rearranged the whole cell, and is left out. It didn't settle on every site, so a lower one may have been missed. (+1/0) lies inside r²SCAN+rVV10's own valence band, and is in the gap only if it really stays put while that edge moves to HSE06's.", "The remaining notes are on the crystal's structure and ground state.", "Its volume ends 7% smaller than in the measured structure from which it began. The calculation leaves out thermal and zero-point expansion."]}, "run_times": {"this_property": ["Our DFT code, r²SCAN single point (48 atoms, 18 k-points): 17 s on 4 vCPUs (AMD EPYC).", "Our DFT code, r²SCAN single point (48 atoms, 90 k-points): 19 s on 16 vCPUs (AMD EPYC).", "Our DFT code, r²SCAN single point with band energies, 2 runs (48 atoms, 18 k-points): 11 s (bands at 26 k-points) and 19 s (bands at 73 k-points) on 16 vCPUs (AMD EPYC).", "Our DFT code, HSE06 single point with band energies (48 atoms, 18 k-points, bands at 3 k-points): 2.9 min on 16 vCPUs (AMD EPYC).", "Our DFT code, r²SCAN single point with band energies (48 atoms, 48 k-points, bands at 4 k-points): 10 s on 16 vCPUs (AMD EPYC).", "Our DFT code, r²SCAN DFPT Γ-point phonons, permittivity and Born charges with their ground state (48 atoms, 18 k-points, further k-points of its own for the field's response): 92 s on 16 vCPUs (AMD EPYC).", "pydefect, finite-size charge corrections, 25 runs: 2 to 4 s each on 4 vCPUs (AMD EPYC), summing to 71 s.", "Its runs, timed or not, include those on the perfect crystal, and any on an element, but not those behind its hull of competing phases."]}}